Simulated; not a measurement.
{"formula": "Rb4PbBr6", "space_group": "R-3c", "property": "relaxed structure and formation energy", "method": {"name": "r²SCAN+rVV10", "program": "dft", "known_error": "On compounds with a large volume per atom in our tests, it missed measured formation enthalpies by 0.06 eV per atom and volumes by 1.7% on average. Its competing phases and elements may have used one too. Put on one zero, their energies agreed within 0.13 meV per atom in nine of ten, but about one magnetic run in fifty ended in another state."}, "notes": ["A learned potential took the relaxation's first steps, and DFT finished it. No distortion of lower symmetry was looked for, except any that an order of spins or orbitals brings, so the crystal may be unstable against one.", "The values with spin–orbit coupling rest on a further run, with no atom moved. All the others leave it out. In our tests on four compounds of Pb, formation energies lay 0.12 eV per atom below measured enthalpies on average without the coupling, and 0.03 below with it.", "The hull is built from a list of measured and predicted phases of these elements, in the same method. Most of those were relaxed by a learned potential and then loosely by DFT, which in a few left the potential's cell as it was.", "Without spin–orbit coupling, which lowers free atoms of Tl, Pb, Bi and Po, the cohesive energy is too high.", "A label such as Rb1 counts that element's sites, in the structure's order.", "The formation energy is relative to bcc Rb, fcc Pb and solid Br₂.", "Our list of phases has no other structure of this formula, so none was compared.", "Without spin–orbit coupling, the gap in r²SCAN+rVV10 of a halide of Tl or Pb is typically about 10% too narrow.", "With spin–orbit coupling a gap in r²SCAN+rVV10 is usually too narrow, so it needn't be nearer the real one than the gap without."], "values": {"formation_energy_eV_per_atom": -1.751, "energy_above_hull_meV_per_atom": 0, "cohesive_energy_eV_per_atom": 3.14, "band_gap_eV": 4.27, "gap_is_direct": false, "least_direct_gap_eV": 4.35, "density_g_per_cm3": 4.15, "volume_Å3_per_atom": 37.38, "magnetic_order": "none", "formation_energy_with_spin_orbit_eV_per_atom": -1.725, "band_gap_with_spin_orbit_eV": 3.42, "least_direct_gap_with_spin_orbit_eV": 3.43, "dimensions_of_bonding": 3, "is_polar": false, "nearest_neighbours_Å": {"Pb–Br": 3.01, "Rb–Br": 3.39}, "neighbours": {"Rb1": "6 Br at 3.39 Å [distorted RbBr₆ trigonal prism]", "Rb2": "8 Br at 3.53 to 3.66 Å", "Pb": "6 Br at 3.01 Å [PbBr₆ octahedron]", "Br": "1 Pb at 3.01 Å and 5 Rb at 3.39 to 3.66 Å"}, "lowest_mixture_of_other_formulas": [{"formula": "RbBr", "space_group": "Pm-3m", "share_of_atoms": 0.636, "formation_energy_eV_per_atom": -1.985, "structure_is_from": "the Materials Project"}, {"formula": "RbPb2Br5", "space_group": "I4/mcm", "share_of_atoms": 0.364, "formation_energy_eV_per_atom": -1.324, "structure_is_from": "the Materials Project"}], "energy_above_that_mixture_meV_per_atom": -7}, "measured": ["Measured at an unlisted temperature: a = 13.329 Å and c = 16.478 Å (Beck and Milius, Zeitschrift für anorganische und allgemeine Chemie 562, 102, 1988; COD 1539639). The relaxed volume is 2.7% smaller. In the measured cell, the relaxed fractional coordinates put every atom within 0.04 Å of its measured place.", "Measured: volume 38.41 Å³/atom (diffraction)."], "structure": {"cell": {"a": 13.19, "c": 16.374}, "sites": [["Rb", "6a", 0, 0, 0.25], ["Rb", "18e", 0.3823, 0, 0.25], ["Pb", "6b", 0, 0, 0], ["Br", "36f", 0.0338, 0.2004, 0.3931]], "relaxed_in": "r²SCAN+rVV10", "before_relaxation": {"source": "a measured one from the Crystallography Open Database", "space_group": "R-3c", "cell": {"a": 13.329, "c": 16.478}, "sites": [["Rb", "6a", 0, 0, 0.25], ["Rb", "18e", 0.3793, 0, 0.25], ["Pb", "6b", 0, 0, 0], ["Br", "36f", 0.033, 0.1978, 0.3941]]}}, "notes_on_the_results": {"notes": ["The RbBr in the mixture lies 3 meV per atom below its usual form, which is in space group Fm-3m (COD 9009737).", "The relaxed crystal is itself among the listed phases, one from the Materials Project, and the Materials Project or the COD lists a sample in its space group.", "No moments survive from a start with parallel spins.", "The band gap is indirect, from the zone-boundary point k = (0, 0, 1.5) to Γ. The least direct gap lies at Γ. Here k is in the reciprocal axes of the conventional cell."]}, "run_times": {"relaxation_and_ground_state": ["r²SCAN+rVV10 single point (22 atoms, 3×3×3 k-mesh, spin-polarised): 11 s on 16 vCPUs (AMD EPYC).", "r²SCAN+rVV10 single point (22 atoms, 3×3×3 k-mesh): 15 s on 4 vCPUs (AMD EPYC).", "r²SCAN+rVV10 relaxation, 2 runs (22 atoms): 12 s (54 k-points, 2 steps) and 15 s (3×3×3 k-mesh, 6 steps) on 16 vCPUs (AMD EPYC).", "r²SCAN+rVV10 single point with band energies, 3 runs (22 atoms, 3×3×3 k-mesh): from 9 s (bands at 14 k-points) to 12 s (bands at 24 k-points) on 16 vCPUs (AMD EPYC), summing to 30 s.", "r²SCAN+rVV10+SOC single point with band energies, 2 runs (22 atoms, 3×3×3 k-mesh): 22 s (with a search for the band edges over many further k-points) and 28 s (bands at 9 k-points) on 16 vCPUs (AMD EPYC).", "Together these used 32 vCPU-minutes."]}}